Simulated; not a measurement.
{"material": "amorphous Sc₀.₆Si₀.₄O₁.₇ on GaN", "family": "amorphous insulators on GaN and silicon carbide", "design": {"channel": "GaN", "host": "Sc", "guest": "Si", "share": 0.4, "nitrogen": 0}, "what": "one cell of amorphous Sc₀.₆Si₀.₄O₁.₇", "formula": "Sc24O68Si16", "method": "Quenched from the melt with the learned potential PET-MAD, which also gave the vibrations, and relaxed with its cell in r²SCAN (our DFT code). The gap with vibrations is from one snapshot, so its difference from the gap at rest is noisy. A gap is at Γ. It passes over one filled level for every 20 anions, and up to as many empty ones that are spread over fewer than ten atoms. The optical permittivity is from r²SCAN in VASP.", "check_against_measurements": {"summary": "Barriers for holes were compared with 18 photoemission values from three groups, mostly of simple oxides on GaN. A change of insulator within one group's values was 0.63 eV off, against 1.03 eV for predicting no change, but among the metal oxides alone it was hardly better than predicting no change. Barriers for electrons failed the same check (1.6 eV off, no better than no change), and oxynitrides, the interface's own dipole and the other properties are unchecked.", "properties": {"barrier for holes": {"bar": "missed, with an error in a change of 0.63 eV, where 0.5 was allowed and predicting no change gives 1.03", "least_change_taken_as_resolved": "0.65 eV"}}, "failed": {"barrier for electrons": "an error in a change of 1.63 eV, against a bar of 0.50 and 1.60 for predicting no change"}}, "known_limit": "Against 12 measured cases on GaN and SiC, ten of this method's conduction edges were within about 0.8 eV, as often high as low. MgO's was about 3 eV too low, and that of an oxide of Al and Ti 1.5 eV too high. So a change in the barrier for electrons between insulators was no better than predicting none.", "caveats": ["By our own rule, a cell is partly crystallised if its cations' strongest Bragg peak is over half a perfect crystal's. Glassy ones have 0.15 to 0.4 of it, and some lie between.", "The hybrid's gaps of these glasses can miss those of real films by about 2 eV either way. Silica's is 9.9 eV against a measured 8.9 (Afanas'ev and Stesmans, 2000), and MgO's barriers on GaN are 2.3 eV for holes and 0.1 for electrons, against a measured 1.2 and 2.8 (Supardan and colleagues, 2019)."], "quench_ps": 14.1, "partly_crystallised": false, "density_g_cm3": 2.915, "optical_permittivity_zz": 3.109, "gap_ev": {"r2scan": 4.615, "hse06": 5.967, "dielectric_dependent_pbe0": 7.513, "dielectric_dependent_pbe0_with_vibrations": 7.017}, "cations": {"Sc": {"anions_around": 5.583, "median_bond_angstrom": 2.099}, "Si": {"anions_around": 4.0, "median_bond_angstrom": 1.631}}, "largest_force_left_ev_angstrom": 0.046, "structure_from_learned_potential": {"lattice_angstrom": [[11.459, 0.0, 0.0], [0.0, 11.459, 0.0], [0.0, 0.0, 11.459]], "sites_fractional": [["Si", 0.8689, 0.8475, 0.4548], ["Sc", 0.786, 0.1369, 0.4523], ["Si", 0.9566, 0.2527, 0.2583], ["O", 0.1806, 0.9239, 0.229], ["Sc", 0.5298, 0.2829, 0.3475], ["O", 0.3428, 0.8178, 0.3416], ["Sc", 0.5161, 0.6091, 0.6908], ["Si", 0.252, 0.8933, 0.9078], ["O", 0.2906, 0.1803, 0.1435], ["O", 0.1942, 0.716, 0.5426], ["O", 0.1489, 0.5512, 0.9716], ["Si", 0.362, 0.2521, 0.7735], ["O", 0.7373, 0.1727, 0.0108], ["O", 0.6115, 0.1399, 0.4577], ["O", 0.8305, 0.5189, 0.485], ["O", 0.9566, 0.294, 0.7076], ["Si", 0.8613, 0.1883, 0.7157], ["O", 0.802, 0.7956, 0.82], ["Sc", 0.2458, 0.2888, 0.2854], ["Si", 0.2986, 0.6243, 0.5272], ["Sc", 0.7367, 0.4555, 0.6419], ["Sc", 0.0322, 0.4554, 0.0787], ["O", 0.1536, 0.6923, 0.2708], ["O", 0.3428, 0.6125, 0.2025], ["Si", 0.7405, 0.5309, 0.0848], ["O", 0.63, 0.2476, 0.2136], ["O", 0.2095, 0.9425, 0.5376], ["Sc", 0.114, 0.101, 0.8264], ["Sc", 0.1402, 0.3106, 0.5997], ["O", 0.9942, 0.7215, 0.933], ["O", 0.5071, 0.5298, 0.0551], ["O", 0.4885, 0.1937, 0.7892], ["O", 0.1305, 0.1432, 0.6619], ["O", 0.5175, 0.0331, 0.9921], ["O", 0.5819, 0.4477, 0.3755], ["Si", 0.9094, 0.404, 0.4653], ["O", 0.0875, 0.1982, 0.2496], ["Sc", 0.1575, 0.8427, 0.3947], ["O", 0.3179, 0.2719, 0.6437], ["Sc", 0.9123, 0.2071, 0.9832], ["Si", 0.6685, 0.8417, 0.8342], ["O", 0.4029, 0.3671, 0.2615], ["O", 0.9875, 0.3625, 0.9214], ["O", 0.2108, 0.78, 0.9929], ["O", 0.1784, 0.683, 0.7905], ["Si", 0.4942, 0.0594, 0.4726], ["Sc", 0.3802, 0.1455, 0.0041], ["O", 0.6089, 0.4702, 0.7634], ["O", 0.4461, 0.8164, 0.0767], ["O", 0.7883, 0.7473, 0.3898], ["O", 0.6836, 0.9742, 0.7838], ["Sc", 0.5202, 0.4304, 0.9107], ["O", 0.5331, 0.2652, 0.9997], ["O", 0.2734, 0.9932, 0.0045], ["O", 0.3639, 0.3756, 0.8469], ["O", 0.2788, 0.5467, 0.4105], ["O", 0.851, 0.0908, 0.614], ["O", 0.6983, 0.6169, 0.976], ["O", 0.5571, 0.7174, 0.3461], ["O", 0.4199, 0.7136, 0.5302], ["O", 0.9377, 0.3042, 0.1263], ["Sc", 0.8594, 0.9411, 0.7236], ["O", 0.1616, 0.4557, 0.2232], ["O", 0.0514, 0.112, 0.0029], ["Sc", 0.6266, 0.1337, 0.8613], ["Sc", 0.6704, 0.8655, 0.3245], ["Sc", 0.2719, 0.1103, 0.5414], ["O", 0.4269, 0.5904, 0.8543], ["O", 0.5778, 0.7473, 0.7857], ["O", 0.5279, 0.9178, 0.4336], ["O", 0.204, 0.2489, 0.4484], ["O", 0.8784, 0.8398, 0.5952], ["O", 0.3446, 0.8594, 0.8093], ["Sc", 0.2249, 0.8374, 0.6755], ["Si", 0.5499, 0.9159, 0.0633], ["Sc", 0.6932, 0.5868, 0.4006], ["Si", 0.2271, 0.572, 0.2764], ["O", 0.9204, 0.1014, 0.8177], ["O", 0.3376, 0.5483, 0.6395], ["O", 0.6904, 0.5655, 0.2102], ["O", 0.636, 0.8433, 0.9732], ["O", 0.1225, 0.4314, 0.7486], ["O", 0.8155, 0.3081, 0.5235], ["O", 0.4049, 0.1337, 0.3892], ["O", 0.782, 0.9596, 0.4214], ["O", 0.0311, 0.4196, 0.5282], ["Sc", 0.2824, 0.7922, 0.1732], ["Sc", 0.5193, 0.6828, 0.9679], ["Sc", 0.1552, 0.0692, 0.1403], ["Si", 0.4568, 0.7907, 0.4142], ["O", 0.8849, 0.5064, 0.7678], ["O", 0.7054, 0.397, 0.0433], ["O", 0.8668, 0.158, 0.3041], ["O", 0.937, 0.3741, 0.3298], ["O", 0.6196, 0.9361, 0.1809], ["O", 0.2752, 0.1738, 0.8581], ["Sc", 0.8543, 0.6399, 0.8904], ["Sc", 0.4926, 0.5172, 0.2297], ["O", 0.4283, 0.0449, 0.5934], ["O", 0.741, 0.2388, 0.7664], ["Sc", 0.2661, 0.5233, 0.8039], ["Si", 0.6535, 0.2671, 0.0794], ["Si", 0.9888, 0.4092, 0.7868], ["Si", 0.1264, 0.6833, 0.9227], ["O", 0.993, 0.8634, 0.3979], ["O", 0.139, 0.9272, 0.8198], ["O", 0.6407, 0.5834, 0.5743], ["O", 0.8829, 0.5448, 0.0625]]}, "structure_after_r2scan": {"lattice_angstrom": [[11.612, -0.107, 0.091], [-0.107, 11.352, 0.142], [0.091, 0.142, 11.31]], "sites_fractional": [["Si", 0.8665, 0.8459, 0.4533], ["Sc", 0.7793, 0.1349, 0.4521], ["Si", 0.9571, 0.2505, 0.2582], ["O", 0.1825, 0.9274, 0.2342], ["Sc", 0.5243, 0.2797, 0.3515], ["O", 0.343, 0.8194, 0.3447], ["Sc", 0.5171, 0.6048, 0.6899], ["Si", 0.2582, 0.8969, 0.9105], ["O", 0.2881, 0.1872, 0.1362], ["O", 0.1996, 0.7173, 0.5464], ["O", 0.1466, 0.5527, 0.9709], ["Si", 0.3622, 0.2506, 0.7705], ["O", 0.736, 0.1733, 0.0097], ["O", 0.606, 0.1362, 0.4723], ["O", 0.83, 0.5149, 0.4842], ["O", 0.9585, 0.2973, 0.7065], ["Si", 0.8612, 0.1922, 0.7083], ["O", 0.7996, 0.7985, 0.8228], ["Sc", 0.2437, 0.2962, 0.2753], ["Si", 0.2978, 0.622, 0.5308], ["Sc", 0.737, 0.4496, 0.6483], ["Sc", 0.0266, 0.4576, 0.0788], ["O", 0.1534, 0.6939, 0.2735], ["O", 0.3418, 0.6164, 0.2034], ["Si", 0.7394, 0.5322, 0.085], ["O", 0.6301, 0.2396, 0.2207], ["O", 0.1994, 0.9457, 0.5383], ["Sc", 0.112, 0.1029, 0.8218], ["Sc", 0.1493, 0.3213, 0.5922], ["O", 0.998, 0.7231, 0.9193], ["O", 0.5079, 0.5293, 0.0594], ["O", 0.487, 0.1954, 0.7929], ["O", 0.1301, 0.1531, 0.6558], ["O", 0.5179, 0.0336, 0.989], ["O", 0.579, 0.4445, 0.3797], ["Si", 0.9113, 0.4031, 0.4643], ["O", 0.0864, 0.1992, 0.2485], ["Sc", 0.1533, 0.8419, 0.3981], ["O", 0.3246, 0.2717, 0.6378], ["Sc", 0.9119, 0.2047, 0.9815], ["Si", 0.6674, 0.8423, 0.8322], ["O", 0.4041, 0.3679, 0.2621], ["O", 0.9865, 0.3659, 0.9208], ["O", 0.2082, 0.7816, 0.9951], ["O", 0.1909, 0.6879, 0.7893], ["Si", 0.4906, 0.0514, 0.4811], ["Sc", 0.3819, 0.1465, 0.9994], ["O", 0.6065, 0.4652, 0.7676], ["O", 0.4459, 0.8153, 0.0795], ["O", 0.7852, 0.7459, 0.389], ["O", 0.6843, 0.977, 0.7807], ["Sc", 0.5144, 0.4282, 0.9154], ["O", 0.5353, 0.2639, 0.005], ["O", 0.2776, 0.9915, 0.0128], ["O", 0.3593, 0.3702, 0.8505], ["O", 0.2764, 0.5453, 0.4135], ["O", 0.8526, 0.09, 0.6107], ["O", 0.6982, 0.6162, 0.9727], ["O", 0.5535, 0.7144, 0.3444], ["O", 0.42, 0.711, 0.5338], ["O", 0.937, 0.3023, 0.1241], ["Sc", 0.8611, 0.9417, 0.7215], ["O", 0.1611, 0.4585, 0.2224], ["O", 0.0514, 0.1121, 0.9999], ["Sc", 0.6271, 0.1353, 0.8594], ["Sc", 0.67, 0.8639, 0.324], ["Sc", 0.2691, 0.1119, 0.5372], ["O", 0.427, 0.5872, 0.8557], ["O", 0.5799, 0.7461, 0.782], ["O", 0.5295, 0.9141, 0.4367], ["O", 0.2101, 0.2544, 0.4422], ["O", 0.8748, 0.8359, 0.5954], ["O", 0.3555, 0.8632, 0.8176], ["Sc", 0.2449, 0.8432, 0.6744], ["Si", 0.5488, 0.9158, 0.063], ["Sc", 0.6943, 0.5829, 0.4013], ["Si", 0.226, 0.5743, 0.2777], ["O", 0.9164, 0.1033, 0.8154], ["O", 0.336, 0.5405, 0.6419], ["O", 0.6903, 0.5689, 0.2111], ["O", 0.6331, 0.8424, 0.973], ["O", 0.1228, 0.4374, 0.7448], ["O", 0.8207, 0.3024, 0.5269], ["O", 0.4061, 0.1272, 0.3946], ["O", 0.7793, 0.9574, 0.4221], ["O", 0.0336, 0.4224, 0.5211], ["Sc", 0.2826, 0.7985, 0.1743], ["Sc", 0.5176, 0.6828, 0.9682], ["Sc", 0.1546, 0.0715, 0.1389], ["Si", 0.4561, 0.7887, 0.4132], ["O", 0.8854, 0.5079, 0.7651], ["O", 0.7073, 0.396, 0.0505], ["O", 0.8669, 0.1535, 0.3044], ["O", 0.9363, 0.3734, 0.3267], ["O", 0.6174, 0.9386, 0.1806], ["O", 0.2743, 0.1656, 0.8524], ["Sc", 0.8552, 0.6414, 0.8873], ["Sc", 0.4912, 0.5223, 0.2358], ["O", 0.4153, 0.0269, 0.5985], ["O", 0.7416, 0.2436, 0.7575], ["Sc", 0.2659, 0.5223, 0.8101], ["Si", 0.654, 0.2641, 0.084], ["Si", 0.9899, 0.4131, 0.7834], ["Si", 0.1287, 0.6868, 0.9189], ["O", 0.9893, 0.8616, 0.3932], ["O", 0.1525, 0.9322, 0.8174], ["O", 0.6432, 0.5786, 0.5761], ["O", 0.881, 0.5481, 0.0615]]}, "run_times": ["r²SCAN and HSE06 on the channel's crystal in our DFT code (4 atoms): 11 s on 16 vCPUs (Intel Xeon).", "melt, quench and vibrations of the glass with PET-MAD, 6 runs (108 atoms): 976 to 2,361 s each on 4 vCPUs (AMD EPYC, Intel Xeon).", "r²SCAN relaxation of the glass in our DFT code, 6 runs (108 atoms): 105 to 557 s each on 16 vCPUs (AMD EPYC, Intel Xeon).", "levels of the glass in our DFT code, once with HSE06 and twice with dielectric-dependent PBE0, 6 runs (108 atoms): 223 to 431 s each on 16 vCPUs (AMD EPYC).", "melt and quench of the insulator on the channel with PET-MAD, 10 runs (293 atoms): 768 to 1,494 s each on 16 vCPUs (AMD EPYC, Intel Xeon).", "r²SCAN relaxation of the stack in our DFT code, 10 runs (383 atoms): 377 to 1,167 s each on 16 vCPUs (AMD EPYC, Intel Xeon)."]}